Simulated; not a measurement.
{"series": "Ions by the loss of SH from MCl2(SH), in the gas", "what_changes": "the central atom, M", "about": "These values are gathered from the members' own records, and the series may have further members that aren't given here. A pair of members is compared in the methods that have both. The methods disagree on it if two put it in opposite orders, each by more than any stated margin, and it's otherwise too close to tell if one is within that margin. Signs are counted likewise. A percentage is null where the mean size is within the margin. Agreement between methods doesn't show that they're right.", "quantities": [{"quantity": "the threshold at 0 K of dissociative attachment, with the electron on what is lost, in eV", "methods_and_checks": ["A threshold is the least energy that an electron has to bring for the parts at rest, with no barrier or resonance calculated, and a negative one means that the step gives out energy. Single points in PySCF, in a triple-zeta basis with diffuse functions (quadruple zeta for CCSD(T)), on ωB97X-D3(BJ) structures, with a shared spin–orbit shift and, unless the value is vertical, zero-point energy. A member may never have been made. Each ion has the lowest form that any start reached. Other isomers weren't searched for, and may lie lower. Thresholds of attachment aren't checked against measurements."], "members": [{"member": "e⁻ + ScCl2(SH) → ScCl2 + SH⁻", "note": "ωB97M-V is 0.39 eV from CCSD(T) for this value, so the main value is unsure.", "ωB97M-V": 1.6, "PBE0-D3(BJ)": 1.81, "r²SCAN-D4": 1.82, "B2GP-PLYP-D3(BJ)": 1.92, "CCSD(T)": 1.99}, {"member": "e⁻ + YCl2(SH) → YCl2 + SH⁻", "ωB97M-V": 1.79, "PBE0-D3(BJ)": 1.79, "r²SCAN-D4": 1.79, "B2GP-PLYP-D3(BJ)": 1.79, "CCSD(T)": 1.78}, {"member": "e⁻ + LaCl2(SH) → LaCl2 + SH⁻", "ωB97M-V": 1.79, "PBE0-D3(BJ)": 1.74, "r²SCAN-D4": 1.69, "B2GP-PLYP-D3(BJ)": 1.76, "CCSD(T)": 1.72}, {"member": "e⁻ + AlCl2(SH) → AlCl2 + SH⁻", "ωB97M-V": 1.78, "PBE0-D3(BJ)": 1.68, "r²SCAN-D4": 1.65, "B2GP-PLYP-D3(BJ)": 1.75, "CCSD(T)": 1.76}, {"member": "e⁻ + SiCl2(SH) → SiCl2 + SH⁻", "ωB97M-V": -0.4, "PBE0-D3(BJ)": 0.0, "r²SCAN-D4": 0.06, "B2GP-PLYP-D3(BJ)": -0.15, "CCSD(T)": -0.29}, {"member": "e⁻ + PCl2(SH) → PCl2 + SH⁻", "ωB97M-V": 0.4, "PBE0-D3(BJ)": 0.42, "r²SCAN-D4": 0.33, "B2GP-PLYP-D3(BJ)": 0.39, "CCSD(T)": 0.36}, {"member": "e⁻ + AsCl2(SH) → AsCl2 + SH⁻", "ωB97M-V": 0.2, "PBE0-D3(BJ)": 0.3, "r²SCAN-D4": 0.24, "B2GP-PLYP-D3(BJ)": 0.27, "CCSD(T)": 0.22}, {"member": "e⁻ + SbCl2(SH) → SbCl2 + SH⁻", "ωB97M-V": 0.29, "PBE0-D3(BJ)": 0.4, "r²SCAN-D4": 0.34, "B2GP-PLYP-D3(BJ)": 0.38, "CCSD(T)": 0.32}], "agreement": {"margin": 0.05, "all methods": {"on_each_member's_sign": {"agree": 7, "disagree": 1}, "on_each_pair's_order": {"agree": 21, "disagree": 3, "too_close_to_tell": 4}}, "PBE0-D3(BJ) against ωB97M-V": {"on_each_member's_sign": {"agree": 7, "disagree": 0, "too_close_to_tell": 1}, "on_each_pair's_order": {"agree": 21, "disagree": 2, "too_close_to_tell": 5}, "mean_difference": 0.0862, "mean_absolute_difference_as_percent_of_the_mean_size": 12.0, "mean_absolute_difference_in_changes_between_members_as_percent_of_their_mean_size": 18.0}, "r²SCAN-D4 against ωB97M-V": {"on_each_member's_sign": {"agree": 7, "disagree": 1}, "on_each_pair's_order": {"agree": 21, "disagree": 2, "too_close_to_tell": 5}, "mean_difference": 0.0587, "mean_absolute_difference_as_percent_of_the_mean_size": 13.0, "mean_absolute_difference_in_changes_between_members_as_percent_of_their_mean_size": 21.2}, "B2GP-PLYP-D3(BJ) against ωB97M-V": {"on_each_member's_sign": {"agree": 8, "disagree": 0}, "on_each_pair's_order": {"agree": 21, "disagree": 3, "too_close_to_tell": 4}, "mean_difference": 0.0825, "mean_absolute_difference_as_percent_of_the_mean_size": 9.7, "mean_absolute_difference_in_changes_between_members_as_percent_of_their_mean_size": 14.6}, "CCSD(T) against ωB97M-V": {"on_each_member's_sign": {"agree": 8, "disagree": 0}, "on_each_pair's_order": {"agree": 21, "disagree": 3, "too_close_to_tell": 4}, "mean_difference": 0.0512, "mean_absolute_difference_as_percent_of_the_mean_size": 8.4, "mean_absolute_difference_in_changes_between_members_as_percent_of_their_mean_size": 14.3}}}, {"quantity": "the threshold at 0 K of dissociative ionisation, in eV", "methods_and_checks": ["A threshold is the least energy that an electron has to bring for the parts at rest, with no barrier or resonance calculated, and a negative one means that the step gives out energy. Single points in PySCF, in a triple-zeta basis with diffuse functions (quadruple zeta for CCSD(T)), on ωB97X-D3(BJ) structures, with a shared spin–orbit shift and, unless the value is vertical, zero-point energy. A member may never have been made. Each ion has the lowest form that any start reached. Other isomers weren't searched for, and may lie lower. The check that follows covers only the members that are marked as within it. On 16 measured thresholds of dissociative ionisation (of halomethanes, three hydrides and three carbonyls), ωB97M-V is off by a mean of 0.25 eV (2.1%), which passes the limit of 3% that was set beforehand, as do its trends."], "members": [{"member": "e⁻ + ScCl2(SH) → ScCl2⁺ + SH + 2 e⁻", "ωB97M-V": 11.04, "PBE0-D3(BJ)": 11.01, "r²SCAN-D4": 10.96, "B2GP-PLYP-D3(BJ)": 11.12, "CCSD(T)": 11.16}, {"member": "e⁻ + YCl2(SH) → YCl2⁺ + SH + 2 e⁻", "ωB97M-V": 10.62, "PBE0-D3(BJ)": 10.55, "r²SCAN-D4": 10.52, "B2GP-PLYP-D3(BJ)": 10.6, "CCSD(T)": 10.67}, {"member": "e⁻ + LaCl2(SH) → LaCl2⁺ + SH + 2 e⁻", "ωB97M-V": 9.91, "PBE0-D3(BJ)": 9.87, "r²SCAN-D4": 9.83, "B2GP-PLYP-D3(BJ)": 9.9, "CCSD(T)": 9.9}, {"member": "e⁻ + AlCl2(SH) → AlCl2⁺ + SH + 2 e⁻", "ωB97M-V": 11.77, "PBE0-D3(BJ)": 11.81, "r²SCAN-D4": 11.81, "B2GP-PLYP-D3(BJ)": 11.74, "CCSD(T)": 11.83}, {"member": "e⁻ + SiCl2(SH) → SiCl2⁺ + SH + 2 e⁻", "ωB97M-V": 11.49, "PBE0-D3(BJ)": 11.65, "r²SCAN-D4": 11.6, "B2GP-PLYP-D3(BJ)": 11.53, "CCSD(T)": 11.58}, {"member": "e⁻ + PCl2(SH) → PCl2⁺ + SH + 2 e⁻", "ωB97M-V": 11.16, "PBE0-D3(BJ)": 11.31, "r²SCAN-D4": 11.23, "B2GP-PLYP-D3(BJ)": 11.16, "CCSD(T)": 11.2}, {"member": "e⁻ + AsCl2(SH) → AsCl2⁺ + SH + 2 e⁻", "ωB97M-V": 11.07, "PBE0-D3(BJ)": 11.16, "r²SCAN-D4": 11.1, "B2GP-PLYP-D3(BJ)": 11.06, "CCSD(T)": 11.08}, {"member": "e⁻ + SbCl2(SH) → SbCl2⁺ + SH + 2 e⁻", "ωB97M-V": 10.89, "PBE0-D3(BJ)": 10.92, "r²SCAN-D4": 10.88, "B2GP-PLYP-D3(BJ)": 10.84, "CCSD(T)": 10.85}], "agreement": {"margin": 0.05, "all methods": {"on_each_member's_sign": {"agree": 8, "disagree": 0}, "on_each_pair's_order": {"agree": 26, "disagree": 1, "too_close_to_tell": 1}}, "PBE0-D3(BJ) against ωB97M-V": {"on_each_member's_sign": {"agree": 8, "disagree": 0}, "on_each_pair's_order": {"agree": 27, "disagree": 0, "too_close_to_tell": 1}, "mean_difference": 0.0413, "mean_absolute_difference_as_percent_of_the_mean_size": 0.7, "mean_absolute_difference_in_changes_between_members_as_percent_of_their_mean_size": 16.1}, "r²SCAN-D4 against ωB97M-V": {"on_each_member's_sign": {"agree": 8, "disagree": 0}, "on_each_pair's_order": {"agree": 27, "disagree": 0, "too_close_to_tell": 1}, "mean_difference": -0.0025, "mean_absolute_difference_as_percent_of_the_mean_size": 0.6, "mean_absolute_difference_in_changes_between_members_as_percent_of_their_mean_size": 14.4}, "B2GP-PLYP-D3(BJ) against ωB97M-V": {"on_each_member's_sign": {"agree": 8, "disagree": 0}, "on_each_pair's_order": {"agree": 26, "disagree": 0, "too_close_to_tell": 2}, "mean_difference": 0.0, "mean_absolute_difference_as_percent_of_the_mean_size": 0.3, "mean_absolute_difference_in_changes_between_members_as_percent_of_their_mean_size": 7.2}, "CCSD(T) against ωB97M-V": {"on_each_member's_sign": {"agree": 8, "disagree": 0}, "on_each_pair's_order": {"agree": 26, "disagree": 0, "too_close_to_tell": 2}, "mean_difference": 0.04, "mean_absolute_difference_as_percent_of_the_mean_size": 0.5, "mean_absolute_difference_in_changes_between_members_as_percent_of_their_mean_size": 9.8}}}, {"quantity": "the threshold at 0 K of dissociative attachment, with the electron on what remains, in eV", "methods_and_checks": ["A threshold is the least energy that an electron has to bring for the parts at rest, with no barrier or resonance calculated, and a negative one means that the step gives out energy. Single points in PySCF, in a triple-zeta basis with diffuse functions (quadruple zeta for CCSD(T)), on ωB97X-D3(BJ) structures, with a shared spin–orbit shift and, unless the value is vertical, zero-point energy. A member may never have been made. Each ion has the lowest form that any start reached. Other isomers weren't searched for, and may lie lower. Thresholds of attachment aren't checked against measurements."], "members": [{"member": "e⁻ + ScCl2(SH) → ScCl2⁻ + SH", "note": "In the reference determinant of CCSD(T), ScCl2⁻ is a mixture of spins (⟨S²⟩ is 0.34, against 0.00 for a pure singlet), which makes CCSD(T) less sure.", "ωB97M-V": 2.3, "PBE0-D3(BJ)": 2.5, "r²SCAN-D4": 2.58, "B2GP-PLYP-D3(BJ)": 2.48, "CCSD(T)": 2.48}, {"member": "e⁻ + YCl2(SH) → YCl2⁻ + SH", "ωB97M-V": 2.47, "PBE0-D3(BJ)": 2.62, "r²SCAN-D4": 2.81, "B2GP-PLYP-D3(BJ)": 2.45, "CCSD(T)": 2.39}, {"member": "e⁻ + LaCl2(SH) → LaCl2⁻ + SH", "ωB97M-V": 2.77, "PBE0-D3(BJ)": 2.81, "r²SCAN-D4": 2.7, "B2GP-PLYP-D3(BJ)": 2.67, "CCSD(T)": 2.51}, {"member": "e⁻ + AlCl2(SH) → AlCl2⁻ + SH", "ωB97M-V": 1.61, "PBE0-D3(BJ)": 1.65, "r²SCAN-D4": 1.76, "B2GP-PLYP-D3(BJ)": 1.68, "CCSD(T)": 1.66}, {"member": "e⁻ + SiCl2(SH) → SiCl2⁻ + SH", "ωB97M-V": 0.79, "PBE0-D3(BJ)": 0.89, "r²SCAN-D4": 0.92, "B2GP-PLYP-D3(BJ)": 0.86, "CCSD(T)": 0.8}, {"member": "e⁻ + PCl2(SH) → PCl2⁻ + SH", "ωB97M-V": 1.04, "PBE0-D3(BJ)": 1.13, "r²SCAN-D4": 1.12, "B2GP-PLYP-D3(BJ)": 1.03, "CCSD(T)": 0.97}, {"member": "e⁻ + AsCl2(SH) → AsCl2⁻ + SH", "note": "The methods disagree on the spin of AsCl2⁻: the triplet is lower in r²SCAN-D4, by up to 0.04 eV. The relaxed AsCl2⁻ is taken as the singlet in every method.", "ωB97M-V": 0.7, "PBE0-D3(BJ)": 0.83, "r²SCAN-D4": 0.83, "B2GP-PLYP-D3(BJ)": 0.75, "CCSD(T)": 0.68}, {"member": "e⁻ + SbCl2(SH) → SbCl2⁻ + SH", "note": "The methods disagree on the spin of SbCl2⁻: the triplet is lower in PBE0-D3(BJ) and r²SCAN-D4, by up to 0.10 eV. The relaxed SbCl2⁻ is taken as the singlet in every method.", "ωB97M-V": 0.67, "PBE0-D3(BJ)": 0.8, "r²SCAN-D4": 0.81, "B2GP-PLYP-D3(BJ)": 0.74, "CCSD(T)": 0.68}], "agreement": {"margin": 0.05, "all methods": {"on_each_member's_sign": {"agree": 8, "disagree": 0}, "on_each_pair's_order": {"agree": 24, "disagree": 2, "too_close_to_tell": 2}}, "PBE0-D3(BJ) against ωB97M-V": {"on_each_member's_sign": {"agree": 8, "disagree": 0}, "on_each_pair's_order": {"agree": 27, "disagree": 0, "too_close_to_tell": 1}, "mean_difference": 0.11, "mean_absolute_difference_as_percent_of_the_mean_size": 7.1, "mean_absolute_difference_in_changes_between_members_as_percent_of_their_mean_size": 6.4}, "r²SCAN-D4 against ωB97M-V": {"on_each_member's_sign": {"agree": 8, "disagree": 0}, "on_each_pair's_order": {"agree": 26, "disagree": 1, "too_close_to_tell": 1}, "mean_difference": 0.148, "mean_absolute_difference_as_percent_of_the_mean_size": 10.7, "mean_absolute_difference_in_changes_between_members_as_percent_of_their_mean_size": 13.8}, "B2GP-PLYP-D3(BJ) against ωB97M-V": {"on_each_member's_sign": {"agree": 8, "disagree": 0}, "on_each_pair's_order": {"agree": 26, "disagree": 0, "too_close_to_tell": 2}, "mean_difference": 0.0387, "mean_absolute_difference_as_percent_of_the_mean_size": 4.6, "mean_absolute_difference_in_changes_between_members_as_percent_of_their_mean_size": 9.3}, "CCSD(T) against ωB97M-V": {"on_each_member's_sign": {"agree": 8, "disagree": 0}, "on_each_pair's_order": {"agree": 25, "disagree": 1, "too_close_to_tell": 2}, "mean_difference": -0.0225, "mean_absolute_difference_as_percent_of_the_mean_size": 5.5, "mean_absolute_difference_in_changes_between_members_as_percent_of_their_mean_size": 14.0}}}]}